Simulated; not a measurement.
{"formula": "Ta3Pt2N", "space_group": "P4_132", "property": "electric field gradients and quadrupole couplings", "method": {"name": "r²SCAN", "program": "dft", "known_error": "In our tests on 74 crystals, 83 quadrupole couplings of various elements lay typically 10% from the measured ones, and within 25% four times in five, though small ones can be far off."}, "notes": ["The gradients are for atoms at rest. Vzz is the tensor's principal value of largest size. A coupling is the size of eQVzz/h, for the isotope's tabulated quadrupole moment Q (Stone, IAEA, INDC(NDS)-0833, 2021).", "Spin–orbit coupling is left out, which can move the gradients at and beside Ta and Pt. In our tests it moved some heavy elements' by next to nothing, and Bi's in Bi₂Se₃ by over half."], "caution": "Some of these results are doubtful; see the notes after them.", "structure": {"cell": {"a": 7.01}, "sites": [["Ta", "12d", 0.125, 0.2028, 0.4528], ["Pt", "8c", 0.0584, 0.0584, 0.0584], ["N", "4a", 0.375, 0.375, 0.375]], "relaxed_in": "r²SCAN", "starting_structure": "a calculated one from the Alexandria database"}, "values": {"sites": {"Ta": {"Vzz_1e21_V_per_m2": 14.7, "asymmetry": 0.44, "isotope": "181Ta", "quadrupole_coupling_size_MHz": 1130, "highest_NQR_line_MHz": 237}, "Pt": {"Vzz_1e21_V_per_m2": null}, "N": {"Vzz_1e21_V_per_m2": 0.88, "asymmetry": 0.0, "Vzz_axis": "along ⟨111⟩", "isotope": "14N", "quadrupole_coupling_size_MHz": 0.437, "highest_NQR_line_MHz": 0.327}}}, "ground_state": {"method": "r²SCAN", "program": "dft", "energy_above_hull_meV_per_atom": 37, "magnetic_order": "none"}, "notes_on_the_results": {"notes": ["In 10²¹ V/m², Vzz comes out as +1.58 (asymmetry 0.00) at Pt. That isn't given as a value, since it's what is left of large parts that cancel, on which our codes have disagreed.", "Among the atoms of N, Vzz lies along 4 different directions.", "By Löwdin's projections, N's p orbital along the axis of Vzz holds 1.38 electrons, and the two across it 1.40 each on average. These counts move charge from anions to cations, so they compare only between sites with like neighbours, and to about 0.03 electron. In our tests an imbalance of under 0.2 electron followed the gradient poorly.", "At Ta, a coarser mesh of k-points may change the gradient by up to a quarter, or by 0.04 × 10²¹ V/m² where it is small."]}, "run_times": {"this_property": ["r²SCAN single point with electric field gradients (24 atoms, 9×9×9 k-mesh): 43 s on 16 vCPUs (Intel Xeon).", "r²SCAN single point with electric field gradients (24 atoms, 256 k-points): 1.9 min on 4 vCPUs (Intel Xeon).", "r²SCAN single point (24 atoms, 256 k-points): 2.5 min on 4 vCPUs (Intel Xeon).", "Together these used 29 vCPU-minutes."]}}